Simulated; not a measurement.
{"formula": "NbPd14Au", "space_group": "P4/mmm", "property": "plasma frequency and Fermi velocity", "method": {"name": "r²SCAN", "program": "The DFT code and BoltzTraP2 26.3.1", "known_error": "In our tests on 28 metals, its plasma frequencies missed the measured ones by 13% in the median and were mostly too high, most of all in the magnets Fe and FeSn, at 1.7 and 2.6 times the measured."}, "notes": ["BoltzTraP2 interpolated the bands from 3825 irreducible k-points. The sums over the Fermi surface are at 300 K, without spin–orbit coupling. The plasma frequency is Drude's, unscreened. All electrons are taken to have one mean free path λ, which isn't calculated. Correlations that make electrons heavier are left out."], "values": {"plasma_frequency_eV": 3.91, "rms_fermi_velocity_1e5_m_per_s": 3.37, "resistivity_times_mean_free_path_1e-16_ohm_m2": 12.8, "lowest_plasma_frequency_eV": 3.31, "highest_plasma_frequency_eV": 4.18, "resistivity_times_mean_free_path_along_best_axis_1e-16_ohm_m2": 11.9, "resistivity_times_mean_free_path_along_worst_axis_1e-16_ohm_m2": 15.3}, "structure": {"cell": {"a": 5.608, "c": 7.729}, "sites": [["Nb", "1a", 0, 0, 0], ["Pd", "1b", 0, 0, 0.5], ["Pd", "1d", 0.5, 0.5, 0.5], ["Pd", "2e", 0, 0.5, 0.5], ["Pd", "2f", 0, 0.5, 0], ["Pd", "8r", 0.2452, 0.2452, 0.2467], ["Au", "1c", 0.5, 0.5, 0]], "relaxed_in": "r²SCAN", "starting_structure": "a calculated one from the Alexandria database"}, "ground_state": {"method": "r²SCAN", "program": "dft", "energy_above_hull_meV_per_atom": 24, "magnetic_order": "none"}, "notes_on_the_results": {"notes": ["The plasma frequency is 4.18 eV in the ab plane and 3.31 along c, with a root mean square of 3.91. On their own k-mesh, these sums have 0.78 states per eV and atom at the Fermi level.", "The resistivity times λ is 11.9 × 10⁻¹⁶ Ω m² in the ab plane and 15.3 along c, with a harmonic mean of 12.8."]}, "run_times": {"this_property": ["r²SCAN single point with band energies, 21 runs (16 atoms, 245 k-points): from 13 s (bands at 40 k-points) to 67 s (bands at 320 k-points) on 16 vCPUs (Intel Xeon), summing to 15 min.", "BoltzTraP2, band interpolation and Boltzmann transport, 5 runs (16 atoms, 19 bands): from 3 s (40 irreducible k-points) to 18 s (1,404 irreducible k-points) on 4 vCPUs (AMD EPYC), summing to 44 s.", "BoltzTraP2, band interpolation and Boltzmann transport (16 atoms, 19 bands, 3,825 irreducible k-points): 80 s on 32 vCPUs (Intel Xeon).", "Together these used 4.8 vCPU-hours."]}}